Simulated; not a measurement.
{"formula": "Nb4VSi3", "space_group": "I4/mcm", "property": "surface energy and work function", "of": {"face": "(1 1 0)", "terminations": ["2 Nb, with Si at 0.79 Å beneath it as cut", "V2Si2, with 2 Nb at 1.41 Å beneath it as cut"]}, "method": {"name": "r²SCAN on a slab", "program": "dft", "known_error": "In our r²SCAN tests on four faces of Fe and Ni, work functions were 0.25 to 1.0 eV too low, and Fe's mean surface energy matched measurement; other magnets' are untested."}, "notes": ["The slab was started in the crystal's magnetic order, and no other was tried at the face.", "The surface stress is rough: in our test on one face of a metal, it went from 0.8 to 1.9 N/m with the mesh and the thickness.", "The moments are sizes, for each element's outermost atoms, however deep those lie. Each is within a sphere whose radius is about 0.4 of its atom's shortest bond, so a change in that bond at the face changes the value by that alone.", "The cut breaks 23.0 Nb–Si (2.65 to 2.87 Å), 23.0 Nb–V (3.15 Å), 5.7 Nb–Nb (2.83 Å) and 5.7 V–Si (2.53 Å) bonds per nm², for the two new faces together.", "The slab's two sides differ, so its energy and stress are their means, and any pair of numbers is in the order of the terminations.", "The slab is bare and stoichiometric. A learned potential (PET-OMat) chose its cut and starting positions, from which r²SCAN relaxed it, with its middle held. A reconstruction may have been missed, and no other thickness was tried."], "caution": "The crystal's structure or ground state is in some doubt; see the notes after the results.", "structure": {"cell": {"a": 9.955, "c": 4.945}, "sites": [["Nb", "16k", 0.0791, 0.2202, 0], ["V", "4b", 0, 0.5, 0.25], ["Si", "4a", 0, 0, 0.25], ["Si", "8h", 0.1567, 0.6567, 0]], "relaxed_in": "r²SCAN", "starting_structure": "a calculated one from the Alexandria database", "slab": {"atoms": 32, "thickness_A": 14.1, "surface_cell": {"a": 4.95, "b": 7.46, "gamma": 70.6}}}, "values": {"mean_surface_energy_J_per_m2": 2.62, "work_function_eV": [3.96, 4.57], "mean_tensile_surface_stress_averaged_over_directions_N_per_m": 2.1, "outer_atoms_move_out_from_slab_middle_A": [{"Nb": -0.1}, {"V": -0.21, "Si": -0.06}], "moment_within_spheres_of_topmost_atoms_μB": [{"V": 0.28}, {"V": 1.12}], "their_moment_within_spheres_in_the_crystal_μB": [{"V": 0.4}, {"V": 0.4}]}, "ground_state": {"method": "r²SCAN", "program": "dft", "energy_above_hull_meV_per_atom": 10, "magnetic_order": "antiferromagnetic", "kind_of_order_is_decided_in_this_method": false}, "notes_on_the_results": {"notes": ["The remaining notes are on the crystal's structure and ground state.", "The magnetic order is undecided, since the lowest states are too close to rank with confidence. Only some starts reach its moments, and DFT often gives such a metal moments that the real one lacks, so this one's may not be real."]}, "run_times": {"this_property": ["The learned potential PET-OMat, first guess at the structure, which DFT may not use (16 atoms): 8 s on 4 vCPUs (Intel Xeon).", "The learned potential PET-OMat, screening and relaxations of candidate slabs, 4 runs (at most 96 atoms): from 48 s (1 face) to 2.2 min (12 faces) on 16 vCPUs, summing to 4.8 min.", "r²SCAN relaxation in a fixed cell, 4 runs (spin-polarised, cell with vacuum): from 2.4 min (48 atoms, 25 k-points, 6 steps) to 13 min (48 atoms, 32 k-points, 5 steps) on 16 vCPUs, summing to 25 min.", "r²SCAN single point, 3 runs (spin-polarised): from 2.0 min (16 atoms, 924 k-points) to 6.8 min (48 atoms, 64 k-points, cell with vacuum) on 16 vCPUs, summing to 12 min.", "r²SCAN single point (16 atoms, 960 k-points, spin-polarised): 15 min on 4 vCPUs (Intel Xeon Platinum 8259CL).", "r²SCAN single point, 2 runs (spin-polarised, cell with vacuum): 10 s (48 atoms, 66 k-points) and 16 s (32 atoms, 121 k-points) on one H100 GPU.", "Together these used 12 vCPU-hours and 26 s of an H100.", "These runs were for 3 cuts of its faces together."]}}